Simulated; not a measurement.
{"formula": "NpCl4", "space_group": "C2/m", "property": "band gap", "method": {"name": "HSE06, without phonons or spin–orbit coupling", "program": "dft", "known_error": "We have no test on such magnets, and in our tests on four magnetic dioxides of actinides HSE06 missed the measured gap by 0.3 eV on average."}, "notes": ["The least direct gap is taken within one spin.", "Spin–orbit coupling, which is left out, splits a partly filled f shell, and may change this gap markedly.", "Coordinates of k are in the reciprocal axes of the conventional cell.", "The remaining notes are on the crystal's structure and ground state.", "A partly filled 5f shell has several states in r²SCAN, and a calculation can end in one that is up to 0.1 eV per atom above the lowest, with another gap and another ranking of the magnetic orders.", "The ground state's moments on neptunium are the spins alone, without the orbital moments that spin–orbit coupling brings. The real moments on neptunium, and their order, may be quite different, or they may vanish.", "r²SCAN puts the filled 5f levels of neptunium too high and the empty ones too low, so the real gap may be much wider than r²SCAN's, as it was by 1.5 to 2 eV in our tests of three dioxides.", "r²SCAN+rVV10 can choose the wrong magnetic order, or give one to a crystal that really has none."], "caution": "Some of these results are doubtful; see the notes after them.", "structure": {"cell": {"a": 10.815, "b": 8.303, "c": 6.18, "beta": 105.73}, "sites": [["Np", "4i", 0.2016, 0, 0.4606], ["Cl", "4i", 0.069, 0, 0.768], ["Cl", "4i", 0.3638, 0, 0.2437], ["Cl", "8j", 0.1439, 0.2929, 0.2567]], "relaxed_in": "r²SCAN+rVV10", "starting_structure": "a guess, made by putting other elements into another crystal's structure, and relaxing or resizing it with learned potentials"}, "values": {"band_gap_eV": 2.76, "gap_type": "indirect", "valence_top_at": "zone-boundary point k = (0, 0, 0.5)", "conduction_bottom_at": "zone-boundary point k = (1, 0, 0)", "least_direct_gap_eV": 2.85, "least_direct_gap_at": "Γ", "band_gap_with_spin_orbit_eV": null}, "ground_state": {"method": "r²SCAN+rVV10", "program": "dft", "energy_above_hull_meV_per_atom": 9, "band_gap_eV": 1.17, "band_gap_with_spin_orbit_eV": 1.11, "magnetic_order": "ferromagnetic", "kind_of_order_is_decided_in_this_method": false}, "notes_on_the_results": {"notes": ["Both edges belong to the majority spin.", "HSE06's state is the lower of two that were found with the d or f orbitals filled differently, by 12 meV per atom.", "HSE06 with spin–orbit coupling isn't set up here for magnets. The change that the coupling makes in r²SCAN+rVV10 would leave a gap of 2.70 eV, but what it does to this partly filled shell there needn't hold in HSE06.", "The remaining notes are on the crystal's structure and ground state.", "The crystal's relaxation moved far from the starting structure.", "The crystal lies 9 meV per atom above another structure of this formula, one built by analogy with a form of ThCl₄, in space group I4_1/a.", "The magnetic order is undecided, since the lowest states are too close to rank with confidence."]}, "run_times": {"this_property": ["HSE06 single point with band energies, 2 runs (10 atoms, 36 k-points, bands at 5 k-points, spin-polarised): 3.7 to 5.1 min each on 16 vCPUs (Intel Xeon).", "PBEsol+U single point, 2 runs (10 atoms, 12 k-points, spin-polarised): 22 to 32 s each on 4 vCPUs (Intel Xeon).", "PBEsol+U search for the lowest filling of the orbitals (10 atoms, 12 k-points, spin-polarised, light settings): 76 s on 4 vCPUs (Intel Xeon).", "Together these used 2.5 vCPU-hours."]}}